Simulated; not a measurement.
{"material": "amorphous SiO₂/largely crystalline HfO₂ with an oxide layer of 50% Ba and 50% Bi", "family": "dipole layers between amorphous silica and largely crystalline hafnia", "design": {"dopant": "Ba", "codopant": "Bi", "share": 50}, "added_cations_1e14_per_cm2": {"Ba": 3.63, "Bi": 3.63}, "method": "Learned potentials made this structure. NEP89 quenched the two films, and PET-MAD relaxed them, and then, with every mass set to 25 u, melted the middle of the stack at 5000 K, held it at 3200 K for 4.5 ps, cooled it to 1400 K in 9 ps and then to 100 K, and relaxed it. r²SCAN at 500 eV (PAW, Γ point, dipole correction) then relaxed it for up to 12 steps, towards 0.12 eV/Å. Atoms tagged 0 stayed where the potentials put them, and those tagged 2 moved as one body. The undoped stacks' and crystalline oxides' values were calculated beforehand in the DFT code, with the same PAW files. A threshold shift is the vacuum step of a blank, which is the same stack with a layer of HfO₂, less this stack's.", "check_against_measurements": "This method missed its check: for six elements, differences between mean shifts were 0.32 V off, where 0.25 was allowed and predicting no change gives 0.44. That supports a large change's direction, and not its size. The other quantities are unchecked. No measured shift was compared for Ba. No measured shift was compared for Bi.", "limits": "There is no silicon channel, gate metal or fixed charge, and the layer was put at the interface by hand. The potentials have no explicit long-range electrostatics. PET-MAD's energies favour large dipoles more than r²SCAN's do, so it probably exaggerates differences between layers. The slab's free faces can set its gap. The melt's height is fixed by an assumed volume for each oxide, which the added thickness mostly repeats.", "note": "This is one small glass. Its step scatters from glass to glass by 0.6 to 1.2 V, depending on the layer, so only the mean of many is a prediction. A state's shares are as the DFT code divides it among the atoms, and another division would give other shares.", "zero_of_the_shifts": "The blank only adds HfO₂ to HfO₂, which should shift nothing, yet its vacuum step lies 0.26 ± 0.05 V from that of the stack with no layer, for an unknown cause. So the zero of these shifts is unsure by about that much, and those from the blank were mostly more negative than the measured ones.", "threshold_shift_of_all_cells_V": {"mean": -1.156, "standard_error": 0.077, "cells": 127, "mean_from_the_stack_with_no_layer": -0.893}, "r2SCAN": {"vacuum_step_hafnia_less_silica_eV": -1.299, "slab_gap_eV": 3.545, "highest_filled_state_shares": {"Si": 0.01, "O": 0.78, "Hf": 0.03, "Bi": 0.17, "Ba": 0.01}, "lowest_empty_state_shares": {"Si": 0.0, "O": 0.44, "Hf": 0.06, "Bi": 0.49, "Ba": 0.01}, "threshold_shift_V": -0.174, "largest_force_left_eV_per_angstrom": 0.119, "dopants": {"Ba": {"effective_coordination_number": 5.25, "oxygen_bond_angstrom": 2.672, "share_of_its_oxygens_on_Si": 0.68, "share_of_its_oxygens_on_Hf": 0.42}, "Bi": {"effective_coordination_number": 3.79, "oxygen_bond_angstrom": 2.189, "share_of_its_oxygens_on_Si": 0.14, "share_of_its_oxygens_on_Hf": 0.86}}, "Si_O_Si_bridges": 42, "oxygens_on_one_Si": 12, "O_O_bonds": 0}, "structure_from_the_learned_potentials": {"cell_angstrom": [10.5, 10.5, 30.0], "elements": "Si Si O O O O O Si O O Si O O O Si O O O Si O O Si Si O O O O Si O O O O Si O Si O Si O Si O O O O O Si O Si Si Si O O Si Si O O O O O O Si O O O O O Si O Si Si O Si O O O O Hf O Hf Hf Hf O O O O O O Hf Hf Hf O O O Hf Hf Hf O O O O O Hf O O O O Hf Hf O O Hf O Hf O O O Hf Hf O O O Hf Hf O O Hf O Hf Hf O Hf O Hf O O O O O O O O O O O O Bi O O Ba O Ba Bi O Bi O Ba O O O Ba Bi O O", "tags": "000111010100000011001001000110110001111011011111100000000101101100010110222122122112112112122112112122221111222212121212121111222122111111112222111111111111111111", "positions_angstrom": [[7.484, 8.54, 6.317], [7.099, 0.85, 6.305], [1.597, 6.34, 5.974], [5.103, 10.103, 11.633], [0.594, 2.979, 15.075], [5.698, 6.956, 11.237], [4.735, 9.194, 8.983], [9.286, 0.418, 11.075], [6.748, 2.186, 5.439], [7.806, 0.184, 11.75], [2.865, 2.581, 6.442], [6.34, 3.605, 7.549], [8.898, 7.745, 6.363], [1.711, 3.65, 6.005], [1.023, 4.974, 6.616], [5.766, 0.5, 7.205], [0.041, 5.127, 16.411], [5.982, 2.067, 11.699], [5.43, 6.338, 6.08], [4.28, 2.982, 5.802], [3.141, 0.944, 10.441], [6.027, 9.98, 8.456], [9.657, 0.68, 8.135], [9.641, 2.079, 11.289], [5.428, 6.012, 7.695], [2.886, 7.628, 7.931], [1.308, 4.886, 8.218], [0.45, 4.582, 14.896], [1.168, 6.423, 10.624], [9.919, 5.189, 6.424], [6.522, 0.464, 9.612], [9.767, 4.956, 13.837], [6.574, 5.019, 8.332], [10.076, 2.051, 8.93], [5.82, 3.424, 6.008], [1.52, 2.909, 10.356], [6.335, 0.568, 11.205], [3.633, 2.65, 12.812], [9.297, 4.651, 17.318], [6.456, 7.503, 5.651], [2.828, 9.926, 12.826], [9.975, 4.546, 9.951], [7.07, 8.876, 7.865], [8.052, 5.699, 17.111], [4.74, 3.131, 11.767], [6.608, 4.806, 9.917], [6.416, 5.571, 11.364], [3.489, 10.125, 11.382], [8.198, 5.531, 13.831], [3.097, 2.569, 8.041], [2.08, 8.963, 5.845], [1.762, 10.338, 6.676], [2.645, 7.499, 6.327], [8.332, 1.097, 7.325], [2.472, 10.2, 8.119], [7.482, 9.965, 5.505], [10.321, 6.966, 8.375], [2.831, 8.885, 10.458], [4.007, 6.961, 5.637], [0.492, 5.764, 9.365], [10.35, 10.143, 11.936], [2.395, 1.121, 5.921], [9.339, 10.333, 9.507], [4.089, 3.355, 10.279], [0.201, 0.15, 7.005], [9.241, 6.435, 7.254], [7.943, 5.784, 7.945], [10.396, 2.999, 10.138], [3.154, 8.936, 8.853], [8.289, 7.067, 14.29], [2.932, 2.404, 9.674], [5.884, 4.93, 5.353], [5.577, 4.194, 22.631], [5.58, 7.694, 22.624], [8.105, 0.7, 22.825], [6.33, 4.23, 16.42], [8.102, 7.698, 22.822], [4.321, 0.694, 24.208], [2.758, 9.225, 18.92], [9.57, 4.196, 24.22], [2.851, 7.691, 22.815], [2.701, 1.005, 15.392], [9.636, 9.879, 20.343], [0.33, 0.707, 22.627], [8.888, 7.042, 20.134], [1.062, 5.962, 20.884], [4.322, 4.192, 24.214], [7.979, 0.685, 20.362], [3.031, 9.283, 14.981], [5.611, 2.446, 24.588], [5.36, 5.963, 16.34], [0.326, 4.194, 22.637], [9.571, 7.697, 24.209], [3.535, 5.638, 15.575], [7.556, 6.028, 19.12], [3.171, 2.44, 24.643], [1.651, 9.404, 20.96], [8.772, 3.195, 16.909], [0.362, 9.448, 24.571], [7.608, 0.614, 18.483], [1.739, 9.444, 23.104], [0.328, 7.693, 22.626], [2.855, 0.697, 22.818], [3.172, 9.442, 24.629], [3.629, 7.4, 14.54], [8.177, 1.264, 16.756], [0.727, 0.738, 20.482], [4.371, 3.712, 15.768], [8.421, 5.952, 24.642], [9.574, 0.698, 24.212], [5.581, 0.704, 22.629], [1.735, 2.444, 23.117], [8.353, 10.032, 15.748], [5.61, 9.445, 24.576], [3.708, 7.164, 19.757], [6.987, 5.946, 23.113], [5.489, 8.15, 20.361], [8.102, 4.197, 22.834], [9.502, 4.723, 18.948], [3.172, 5.947, 24.64], [2.204, 6.09, 19.046], [6.989, 9.448, 23.112], [1.602, 2.471, 21.054], [1.709, 4.146, 19.105], [10.484, 7.967, 20.591], [6.918, 2.413, 20.942], [4.319, 7.691, 24.203], [1.734, 5.941, 23.116], [8.423, 9.447, 24.64], [0.301, 3.955, 20.437], [0.361, 5.949, 24.588], [6.987, 2.448, 23.119], [1.781, 0.486, 18.8], [6.414, 4.283, 18.554], [6.947, 9.517, 21.002], [2.561, 6.004, 17.152], [6.467, 5.747, 20.852], [1.098, 7.801, 18.901], [9.674, 2.066, 20.213], [10.348, 0.783, 16.767], [8.423, 2.446, 24.647], [5.61, 5.945, 24.58], [0.363, 2.444, 24.591], [2.851, 4.193, 22.831], [4.762, 1.671, 14.71], [6.458, 2.093, 16.191], [0.889, 9.172, 14.719], [10.202, 7.761, 12.565], [7.811, 5.506, 12.22], [6.462, 8.166, 15.864], [5.414, 3.814, 20.391], [2.901, 9.039, 16.983], [1.551, 2.046, 16.843], [7.248, 4.546, 14.676], [3.378, 6.561, 11.942], [1.838, 5.223, 14.388], [4.5, 9.668, 19.677], [5.338, 4.579, 12.192], [1.234, 1.538, 13.057], [10.2, 9.159, 16.378], [6.475, 7.623, 18.743], [4.879, 9.999, 15.003]]}, "structure_after_r2SCAN": {"cell_angstrom": [10.5, 10.5, 30.0], "elements": "Si Si O O O O O Si O O Si O O O Si O O O Si O O Si Si O O O O Si O O O O Si O Si O Si O Si O O O O O Si O Si Si Si O O Si Si O O O O O O Si O O O O O Si O Si Si O Si O O O O Hf O Hf Hf Hf O O O O O O Hf Hf Hf O O O Hf Hf Hf O O O O O Hf O O O O Hf Hf O O Hf O Hf O O O Hf Hf O O O Hf Hf O O Hf O Hf Hf O Hf O Hf O O O O O O O O O O O O Bi O O Ba O Ba Bi O Bi O Ba O O O Ba Bi O O", "tags": "000111010100000011001001000110110001111011011111100000000101101100010110222122122112112112122112112122221111222212121212121111222122111111112222111111111111111111", "positions_angstrom": [[7.484, 8.54, 6.317], [7.099, 0.85, 6.305], [1.597, 6.34, 5.974], [5.149, 10.106, 11.616], [1.003, 3.306, 15.115], [5.936, 6.97, 11.376], [4.735, 9.194, 8.983], [9.318, 0.449, 11.075], [6.748, 2.186, 5.439], [7.836, 0.221, 11.757], [2.865, 2.581, 6.442], [6.34, 3.605, 7.549], [8.898, 7.745, 6.363], [1.711, 3.65, 6.005], [1.023, 4.974, 6.616], [5.766, 0.5, 7.205], [0.235, 5.466, 16.333], [5.995, 2.092, 11.621], [5.43, 6.338, 6.08], [4.28, 2.982, 5.802], [3.233, 0.994, 10.407], [6.027, 9.98, 8.456], [9.657, 0.68, 8.135], [9.647, 2.113, 11.29], [5.428, 6.012, 7.695], [2.886, 7.628, 7.931], [1.308, 4.886, 8.218], [0.735, 4.874, 14.865], [1.311, 6.434, 10.57], [9.919, 5.189, 6.424], [6.552, 0.462, 9.595], [10.069, 5.049, 13.735], [6.574, 5.019, 8.332], [10.076, 2.051, 8.93], [5.82, 3.424, 6.008], [1.532, 2.898, 10.349], [6.371, 0.584, 11.184], [3.673, 2.709, 12.783], [9.489, 5.005, 17.258], [6.456, 7.503, 5.651], [2.889, 10.053, 12.824], [10.021, 4.571, 9.973], [7.07, 8.876, 7.865], [8.267, 6.075, 17.061], [4.774, 3.174, 11.725], [6.601, 4.802, 9.908], [6.568, 5.533, 11.379], [3.535, 10.193, 11.367], [8.492, 5.598, 13.651], [3.097, 2.569, 8.041], [2.08, 8.963, 5.845], [1.762, 10.338, 6.676], [2.645, 7.499, 6.327], [8.332, 1.097, 7.325], [2.472, 10.2, 8.119], [7.482, 9.965, 5.505], [10.321, 6.966, 8.375], [2.849, 8.936, 10.474], [4.007, 6.961, 5.637], [0.527, 5.782, 9.367], [10.418, 10.223, 11.932], [2.395, 1.121, 5.921], [9.35, 10.339, 9.514], [4.086, 3.441, 10.263], [0.201, 0.15, 7.005], [9.241, 6.435, 7.254], [7.943, 5.784, 7.945], [10.408, 3.012, 10.132], [3.154, 8.936, 8.853], [8.589, 7.176, 13.935], [2.951, 2.448, 9.669], [5.884, 4.93, 5.353], [5.642, 4.531, 22.62], [5.645, 8.031, 22.614], [8.17, 1.038, 22.815], [6.606, 4.497, 16.367], [8.167, 8.036, 22.812], [4.386, 1.031, 24.198], [2.872, 9.538, 18.941], [9.636, 4.533, 24.21], [2.916, 8.028, 22.805], [2.956, 1.278, 15.41], [9.748, 10.189, 20.342], [0.395, 1.044, 22.616], [9.03, 7.296, 20.166], [1.21, 6.284, 20.897], [4.387, 4.529, 24.203], [8.102, 1.024, 20.368], [3.235, 9.542, 14.987], [5.676, 2.783, 24.578], [5.678, 6.258, 16.184], [0.392, 4.531, 22.627], [9.636, 8.034, 24.199], [3.811, 5.925, 15.593], [7.699, 6.372, 19.061], [3.236, 2.777, 24.632], [1.764, 9.729, 20.942], [8.898, 3.57, 16.841], [0.428, 9.786, 24.561], [7.817, 0.994, 18.482], [1.804, 9.782, 23.094], [0.394, 8.03, 22.616], [2.92, 1.034, 22.807], [3.237, 9.779, 24.619], [3.866, 7.688, 14.544], [8.396, 1.581, 16.744], [0.827, 1.068, 20.478], [4.594, 3.991, 15.768], [8.486, 6.289, 24.631], [9.639, 1.035, 24.201], [5.647, 1.041, 22.618], [1.8, 2.781, 23.106], [8.625, 10.311, 15.814], [5.675, 9.782, 24.565], [3.833, 7.502, 19.79], [7.052, 6.284, 23.103], [5.63, 8.49, 20.316], [8.167, 4.534, 22.824], [9.696, 5.051, 18.882], [3.237, 6.284, 24.629], [2.357, 6.406, 19.06], [7.054, 9.786, 23.102], [1.699, 2.796, 21.047], [1.847, 4.463, 19.104], [10.598, 8.278, 20.579], [7.013, 2.745, 20.931], [4.385, 8.028, 24.193], [1.8, 6.278, 23.106], [8.489, 9.785, 24.63], [0.423, 4.285, 20.42], [0.426, 6.286, 24.577], [7.052, 2.785, 23.108], [1.896, 0.801, 18.803], [6.598, 4.617, 18.507], [7.044, 9.862, 20.99], [2.896, 6.255, 17.209], [6.592, 6.079, 20.81], [1.22, 8.084, 18.885], [9.781, 2.404, 20.223], [10.602, 1.23, 16.719], [8.488, 2.784, 24.637], [5.676, 6.283, 24.57], [0.428, 2.781, 24.58], [2.916, 4.53, 22.821], [4.953, 1.95, 14.671], [6.684, 2.35, 16.134], [1.087, 9.533, 14.728], [10.691, 7.896, 12.636], [8.009, 5.328, 12.103], [6.806, 8.388, 15.371], [5.555, 4.174, 20.343], [2.925, 9.36, 16.982], [1.9, 2.385, 16.878], [7.544, 4.743, 14.63], [3.562, 6.619, 11.919], [2.076, 5.618, 14.364], [4.639, 9.996, 19.596], [5.438, 4.582, 12.193], [1.242, 1.615, 13.151], [10.54, 9.585, 16.486], [6.624, 7.953, 18.717], [5.076, 10.275, 14.948]]}, "run_times": ["melt and quench of 2 cells with the learned potential PET-MAD, 64 runs (162 atoms): 2,281 to 5,493 s each on 4 vCPUs (AMD EPYC, Intel Xeon).", "r²SCAN relaxation, 128 runs (162 atoms): 98 to 1,058 s each on 16 vCPUs (AMD EPYC, Intel Xeon).", "HSE06 single point, 4 runs (162 atoms): 398 to 1,083 s each on 16 vCPUs (AMD EPYC, Intel Xeon)."]}